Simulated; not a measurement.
{"formula": "La6PtO12", "space_group": "R-3", "property": "refractive index and optical absorption", "method": {"name": "r²SCAN by independent particles, moved to HSE06's gap, without excitons, local fields, phonons or spin–orbit coupling", "program": "dft", "known_error": "We have no test on magnets, and in our tests on 54 other crystals with direct gaps over 1.2 eV, it missed the refractive index measured below the gap by 3% on average."}, "notes": ["Spin–orbit coupling, which is left out, may change the gap and this spectrum.", "The onsets share the error of HSE06's gap. In our one test on a magnet of a 4d or 5d metal HSE06's gap was about 2 eV wider than the measured one, and in 44 magnetic insulators of 3d metals it missed by 0.7 eV on average.", "Coordinates of k are in the reciprocal axes of the conventional cell.", "The remaining notes are on the crystal's structure and ground state.", "The ground state's two gaps alone don't show whether spin–orbit coupling has inverted the bands.", "The magnetic orders were compared without spin–orbit coupling, which is strong on Pt, and can change which is lowest.", "r²SCAN can choose the wrong magnetic order, or give one to a crystal that really has none."], "caution": "Some of these results are doubtful; see the notes after them.", "values": {"refractive_index_at_long_wavelengths": 2.55, "electronic_permittivity": 6.49, "refractive_index_at_589_nm": 2.54, "refractive_index_at_589_nm_by_polarisation": {"across c": 2.75, "along c": 2.04}, "birefringence_at_long_wavelengths": 0.223, "birefringence_at_589_nm": 1.217, "abbe_number": null, "onset_of_direct_absorption_at_1_per_μm_eV": 1.07, "onset_above_band_gap_eV": 0.02, "onset_of_direct_absorption_at_10_per_μm_eV": 1.18, "direct_absorption_at_589_nm_per_μm": 27, "efficiency_of_an_ideal_solar_cell_0.5_μm_thick_by_direct_absorption_percent": 28.7}, "structure": {"cell": {"a": 10.319, "c": 9.938}, "sites": [["La", "18f", 0.0478, 0.2557, 0.6488], ["Pt", "3a", 0, 0, 0], ["O", "18f", 0.0377, 0.2279, 0.405], ["O", "18f", 0.0432, 0.1802, 0.894]], "relaxed_in": "r²SCAN", "starting_structure": "a calculated one from the Alexandria database"}, "ground_state": {"method": "r²SCAN", "program": "dft", "energy_above_hull_meV_per_atom": 51, "magnetic_order": "ferromagnetic"}, "notes_on_the_results": {"notes": ["Every transition is moved up by 0.91 eV, which makes the least direct gap 1.06 eV, as in HSE06. That is also its band gap, to within 0.02 eV.", "The transition across r²SCAN's least direct gap, at the zone-boundary point k = (0.5, 0.5, 0), is forbidden or nearly so: its Kane energy 2|p|²/m is under 0.01 eV. No transition at that point up to 3.0 eV higher has a mean Kane energy of 1 eV.", "The polarisations' onsets lie close together: their spread, from where one reaches 1 per μm to where all do, is 0.07 eV.", "Up to 8 eV, the mean ε₂, smoothed, has peaks of 4.2 at 1.2 eV, 5.7 at 2.1 eV, 0.87 at 4.3 eV and 6.6 at 7.4 eV.", "Light of 589 nm lies above the direct gap, so the index there is the real part of a complex one, which we haven't tested and which can change fast with the wavelength. The mean index doesn't rise from 656 nm to 486, where it is 2.42 and 1.53, so it has no Abbe number.", "Sunlight (AM1.5G) offers 45.7 mA/cm² above the band gap of 1.05 eV, of which a film 500 nm thick on a mirror, with no reflection at its front, absorbs 41.4. With only the radiative loss of a perfect absorber with that gap, a film's efficiency would be 28.7%. That is as uncertain as the absorption near the edge.", "The shift exceeds the gap that it corrects, so the strength of the absorption near the edge is uncertain. Where that absorption is strong, the index is uncertain too, even at long wavelengths. In a magnet one shift for all transitions is crude, and those within an ion's own shell, which colour many such crystals, are missing. Its magnetic order, with its orbitals, has less symmetry than the given structure, and so adds to any difference between polarisations. Domains, or warmth, would average that part out. If p, d or f levels of Pt form a band edge, spin–orbit coupling mixes them, which can brighten a weak or forbidden transition, though not one that parity forbids. r²SCAN misplaces the f levels of La, so the transitions from or to them are unreliable.", "The order of its spins splits polarisations that the given structure makes alike, so the spread of the onsets is unsure, and the birefringence may owe something to that order.", "HSE06 can hold up moments and open a false gap in a compound of a 4d or 5d metal that is really a metal, as many ruthenates and molybdates are.", "The remaining notes are on the crystal's structure and ground state.", "A distortion to a lower symmetry strains the crystal by up to 0.5% and shifts atoms by up to 0.06 Å, which is averaged out in the structure that is given.", "Without a U, the gap in r²SCAN of a compound with moments on an open d shell can be several times too narrow.", "By the formula's charges, its Pt has four 5d electrons, and in an octahedron spin–orbit coupling usually leaves such an ion with no moment (J = 0). So the real crystal may well have no moments on Pt, and no order of them. In our tests K₂OsBr₆ and Ba₂YIrO₆ kept their moments even with the coupling, though both are really non-magnetic (Warzanowski et al., doi:10.1103/PhysRevB.108.125120, 2023; and Hammerath et al., arXiv:1707.06027, 2017)."]}, "run_times": {"this_property": ["HSE06 single point with band energies (19 atoms, 3×3×3 k-mesh, bands at 10 k-points, spin-polarised): 84 s on 16 vCPUs (AMD EPYC).", "r²SCAN single point with independent-particle optics, 2 runs (19 atoms, 144 k-points, spin-polarised): 88 s (1 k-point for the optics, 100 empty bands) and 31 min (140 empty bands) on 16 vCPUs (AMD EPYC).", "Together these used 9.2 vCPU-hours."]}}